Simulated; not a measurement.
{"reaction": "TeH(SH) → TeH + SH", "what": "Loss of SH from hydrido(sulfanyl)tellurium as a radical, in the gas", "ligands": {"SH": "sulfanyl"}, "about": "Each species is calculated as one uncharged molecule in vacuum, in its lowest form found, whatever its form in a real solid, liquid or vapour. Molecules are chosen to fill series, and some have never been made.", "series": ["Loss of SH from MH(SH) as a radical, in the gas", "Loss of X from TeHX as a radical, in the gas", "Loss of SH from Te(SH)Z as a radical, in the gas"], "method": {"program": "The DFT code, in Gaussian basis sets, with all electrons and scalar relativity (X2C).", "structures": "Shapes, conformers and spins were searched with the learned potential OrbMol-v2. The lowest few of each spin were then relaxed in PBE0-D3(BJ), which also gave the harmonic vibrations. That used x2c-TZVPPall on C and H, and the energies' basis on other atoms.", "energies": "Single points on those structures, each with a search for lower electronic states, in x2c-TZVPPall (quadruple zeta from K on) with added diffuse functions, and with no counterpoise correction. Open shells are unrestricted, and so is a singlet where that lowers it. Each species has the spin that is lowest in ωB97M-V, which is the main method. ωB97M(2) is a double hybrid.", "CCSD(T)": "On restricted Hartree–Fock orbitals, in x2c-TZVPPall, plus MP2's change on going to x2c-QZVPPall with added diffuse functions. Hf to Hg instead have cc-pwCVTZ-PP and cc-pwCVQZ-PP, with core potentials. The valence is correlated, with any shells just under it, and the rest is frozen. It isn't extrapolated to a complete basis.", "thermal_terms": "An ideal gas at 1 bar, of rigid rotors with PBE0-D3(BJ)'s unscaled harmonic vibrations. The entropy of modes under about 100 cm⁻¹ is damped by Grimme's formula. Only one conformer counts, so entropies and free energies of floppy molecules are rough. All the methods share these terms, and the spin–orbit shift.", "charges_and_bond_orders": "Intrinsic charges and spin populations come from the DFT code's own form of intrinsic atomic orbitals, and bond orders are Wiberg–Mayer indices in similar orbitals.", "spin_orbit_coupling": "Its shift is that of self-consistent two-component PBE0, in a triple-zeta basis with spin–orbit core potentials on heavy atoms. A light degenerate radical has its first-order lowering instead, and a free F, Cl or Br atom has its hydride's shift plus that lowering (an atom's from the DFT code's built-in PBE atom)."}, "check_against_measurements": "This reaction counts as unchecked, as the check had too few cases like it. On 36 measured main-group bond enthalpies (nearly all to H, halogens or alkyls, and none of them to Ga or In), ωB97M-V is off by a mean of 10 kJ/mol (3.1%), and passes the marks that were set beforehand.", "check_of_the_search": "Of 139 random reactions that were searched again, with 2.5 times the effort and other random starts, 0 of 263 species and 2 of 32 saddles came out over 4 kJ/mol lower. The largest fall in a barrier was 41 kJ/mol (13%). The reaction enthalpies moved by a mean of 0.1 kJ/mol (0.04%). That leaves out 1 whose repeat hadn't ended.", "doubts": ["TeH has a degenerate ground state, whose spin–orbit lowering (about 22 kJ/mol to first order) is treated only roughly, and may be missed in part or wholly. Every method shares that error."], "products_less_reactants": {"enthalpy_at_298_K_kJ_per_mol": {"ωB97M-V": 208.1, "PBE0-D3(BJ)": 216.2, "r²SCAN-D4": 208.9, "ωB97M(2)": 212.8, "CCSD(T)": 206.4}, "agreement": "The 5 values agree on its sign. They span 10 kJ/mol, or 5% of ωB97M-V's.", "its_parts_kJ_per_mol": {"ωB97M-V electronic energy": 241.2, "spin–orbit shift": -26.1, "PBE0-D3(BJ) zero-point energy": -12.8, "heating to 298 K": 5.7}, "PBE0-D3(BJ)_entropy_at_298_K_J_per_mol_K": 122, "ωB97M-V_Gibbs_energy_at_1_bar_kJ_per_mol": {"298 K": 172, "500 K": 147, "700 K": 122}, "D3(BJ)_dispersion's_part_of_PBE0's_value_kJ_per_mol": 5.6}, "the_broken_bond_in_PBE0-D3(BJ)": {"ligand": "SH", "distances_Å": {"Te–S": 2.378}, "bond_order": 1.01, "relaxed_force_constant_N_per_m": 209, "ligand's_intrinsic_charge_e": -0.15, "ligand's_Bader_charge_e": -0.28, "electronic_energy_to_part_the_unrelaxed_fragments_kJ_per_mol": 249, "their_relaxation_afterwards_kJ_per_mol": {"the rest": 0, "the ligand": 0}}, "ceilings_on_the_rate": {"method": "A rough ceiling, as no path was searched: the equilibrium constant, times the rate at which the two products would rejoin if every collision of hard spheres 5 Å across did so, and at most kT/h. A barrier to rejoining, a change of spin or the need to line up makes the real rate lower, perhaps by powers of ten. It's the forward rate alone, in the high-pressure limit, so a small molecule at a reactor's pressure can be far slower, and a surface far faster. The rates aren't checked against measurements, and an error of 10 kJ/mol changes one 8-fold at 300 °C. The methods share their entropies, whose error can be tenfold too, and isn't in the spread.", "200 °C": {"log10_of_the_rate_per_s": {"ωB97M-V": -6.7, "PBE0-D3(BJ)": -7.6, "r²SCAN-D4": -6.8, "ωB97M(2)": -7.2, "CCSD(T)": -6.5}, "spread_across_methods_in_powers_of_ten": 1.1, "in_ωB97M-V": {"set_by": "the products' parting", "ΔH_kJ_per_mol": 209, "log10_of_the_prefactor_of_exp(−ΔH/RT)_per_s": 16.4}}, "300 °C": {"log10_of_the_rate_per_s": {"ωB97M-V": -2.7, "PBE0-D3(BJ)": -3.5, "r²SCAN-D4": -2.8, "ωB97M(2)": -3.1, "CCSD(T)": -2.6}, "spread_across_methods_in_powers_of_ten": 0.9, "in_ωB97M-V": {"set_by": "the products' parting", "ΔH_kJ_per_mol": 209, "log10_of_the_prefactor_of_exp(−ΔH/RT)_per_s": 16.3}}, "400 °C": {"log10_of_the_rate_per_s": {"ωB97M-V": 0.1, "PBE0-D3(BJ)": -0.6, "r²SCAN-D4": 0.0, "ωB97M(2)": -0.3, "CCSD(T)": 0.2}, "spread_across_methods_in_powers_of_ten": 0.8, "in_ωB97M-V": {"set_by": "the products' parting", "ΔH_kJ_per_mol": 209, "log10_of_the_prefactor_of_exp(−ΔH/RT)_per_s": 16.3}}}, "species": [{"species": "TeH(SH)", "name": "hydrido(sulfanyl)tellurium", "formula": "H2STe", "spin": "singlet", "starts_relaxed": {"by the learned potential": 24, "by DFT, until clearly higher": 3}, "in_PBE0-D3(BJ)": {"bonds_to_the_centre": [{"ligand": "H", "count": 1, "distances_Å": {"Te–H": 1.665}, "bond_order": 0.97, "relaxed_force_constant_N_per_m": 262, "ligand's_intrinsic_charge_e": -0.02}, {"ligand": "SH", "count": 1, "distances_Å": {"Te–S": 2.378}, "bond_order": 1.01, "relaxed_force_constant_N_per_m": 209, "ligand's_intrinsic_charge_e": -0.15}], "angles_degrees": {"H–Te–S": [96]}, "centre's_charge_e": {"intrinsic": 0.17, "Bader": 0.49}, "dipole_moment_D": 0.99, "highest_filled_level_eV": -6.7, "orbital_gap_eV": 4.86, "zero_point_energy_kJ_per_mol": 41.8, "entropy_at_298_K_J_per_mol_K": 286, "strongest_harmonic_infrared_bands_[cm⁻¹,km/mol]": [[368, 13], [659, 9], [788, 4], [2114, 47], [2694, 1]], "atoms_Å": "Te 0.000 0.000 0.000; H -1.382 -0.832 0.412; S 1.359 -1.925 -0.327; H 1.816 -2.023 0.933"}}, {"species": "TeH", "name": "tellurium monohydride", "formula": "HTe", "spin": "doublet", "⟨S²⟩_in_ωB97M-V": 0.753, "starts_relaxed": {"by the learned potential": 8, "by DFT, until clearly higher": 1}, "in_PBE0-D3(BJ)": {"bonds_to_the_centre": [{"ligand": "H", "count": 1, "distances_Å": {"Te–H": 1.659}, "bond_order": 1.0, "relaxed_force_constant_N_per_m": 273, "ligand's_intrinsic_charge_e": 0.0}], "centre's_charge_e": {"intrinsic": 0.0, "Bader": 0.21}, "centre's_intrinsic_spin_population": 1.03, "dipole_moment_D": 0.15, "highest_filled_level_eV": -6.45, "orbital_gap_eV": 2.22, "zero_point_energy_kJ_per_mol": 12.9, "entropy_at_298_K_J_per_mol_K": 213, "strongest_harmonic_infrared_bands_[cm⁻¹,km/mol]": [[2153, 36]], "atoms_Å": "Te 0.000 0.000 0.000; H -0.089 0.366 1.616"}}, {"species": "SH", "name": "sulfanyl radical", "formula": "HS", "smiles": "[SH]", "spin": "doublet", "⟨S²⟩_in_ωB97M-V": 0.753}], "run_times": ["search over shapes, conformers and spins, with the learned potential OrbMol-v2, 3 runs (2 to 4 atoms): 10 to 22 s each on 4 vCPUs (AMD EPYC).", "PBE0-D3(BJ) relaxations and vibrations, in the DFT code, 3 runs (2 to 4 atoms): 5 to 84 s each on 4 vCPUs (AMD EPYC).", "single points in four functionals, with PBE0's charges and bond orders, in the DFT code, 3 runs (2 to 4 atoms): 8 to 42 s each on 4 vCPUs (AMD EPYC).", "PBE0 single points without and with spin–orbit coupling, in the DFT code, 3 runs (2 to 4 atoms): 4 to 8 s each on 4 vCPUs (AMD EPYC).", "CCSD(T) in a triple-zeta basis, and MP2 in a quadruple-zeta one, in the DFT code, 3 runs (2 to 4 atoms): 4 to 18 s each on 4 vCPUs (AMD EPYC).", "PBE0-D3(BJ) single points of the two unrelaxed fragments, in the DFT code (2 atoms): 7 s on 4 vCPUs (AMD EPYC)."]}